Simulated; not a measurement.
{"material": "amorphous Ba₀.₈La₀.₂O₁.₁ on Si", "family": "amorphous insulators on silicon, germanium and other cubic channels", "design": {"channel": "Si", "host": "Ba", "guest": "La", "share": 0.2, "nitrogen": 0}, "what": "one periodic stack of amorphous Ba₀.₈La₀.₂O₁.₁ and Si(001), with two interfaces", "formula": "Ba40La10O71Si88", "method": "A stack is periodic, with two abrupt interfaces on Si(001), and has no native oxide, interlayer, hydrogen or fixed charge. The insulator has just enough extra anions to take the electrons of the faces' cut bonds. The insulator was melted and quenched between the faces by the learned potential PET-MAD, with every mass set to 25 u, under restraints that keep the channel whole, its back bonds free of anions, the anions apart and the film unpolarised. Then r²SCAN relaxed it for up to about eight steps at one k-point, with the channel's inner planes held, and lined up the two sides by the potentials at their atoms. The insulator's edges are medians over 6 cells of the glass alone, which PET-MAD quenched and r²SCAN relaxed. They are from PBE0 with 1/ε∞ of exact exchange, in one snapshot of PET-MAD's zero-point and 300 K vibrations. The channel's edges are HSE06's at r²SCAN's lattice, with the valence edge raised as spin–orbit coupling raises r²SCAN's. The code is our DFT code, but for the channel's lattice and spin–orbit shift and the glass's ε∞, which are VASP's.", "check_against_measurements": {"summary": "This method failed its check, against internal photoemission from one group on 12 channels and photoemission from seven groups on silicon. Between channels, a change in the insulator's conduction edge over the channel's valence edge was 0.68 eV off (root mean square), where 0.5 was allowed and predicting no change gives 0.70. A change of insulator was 0.69 eV off for electrons, against 0.64, and 0.87 for holes, against 0.92. Without silica, both were about twice as far off as predicting no change. Against internal photoemission, the conduction edges of insulators other than silica lay 0.5 eV too low on silicon, on average, and 0.5 eV too high on germanium. Barriers for holes were 0.7 eV too high on average, and Al₂O₃'s and HfO₂'s on silicon 0.9 to 2.3 eV too high. Nine of the alloy channels weren't compared, SiGe among them. The channel's gap, which the barrier for electrons subtracts, is unchecked, as are the density, the permittivity and the bonds.", "properties": {}}, "caveats": ["The potential feels no long-range field, and it sets where the ions near the interface end up, and so the interface's dipole. Melting eight pairs again in r²SCAN moved their mean barriers by up to 0.7 eV, and the standard errors leave that out.", "A stack has a gap if r²SCAN gives it over 0.3 eV at its one k-point. The others are averaged in, and the mean is unsound if they are the majority.", "By our own rule, a cell is partly crystallised if its cations' strongest Bragg peak is over half a perfect crystal's. Glassy ones have 0.15 to 0.4 of it, and some lie between.", "The hybrid's gaps of these glasses can miss those of real films by about 2 eV either way. Silica's is 9.9 eV against a measured 8.9 (Afanas'ev and Stesmans, 2000)."], "this_stack": {"electron_barrier_ev": 1.741, "hole_barrier_ev": 1.346, "r2scan_gap_at_one_k_point_ev": 0.089}, "mean_of_all_stacks": {"electron_barrier_ev": 1.065, "hole_barrier_ev": 2.023, "percent_with_a_gap": 60.0}, "partly_crystallised": false, "strongest_bragg_peak_of_the_cations": 0.364, "mean_atom_of_the_channel_faces": {"bonds_to_insulator_anions": 2.062, "bonds_to_insulator_cations": 0.0, "bonds_along_the_face": 0.0, "share_with_under_four_bonds": 0.0}, "largest_force_left_ev_angstrom": 0.926, "quench_ps": 13.8, "structure_from_learned_potential": {"lattice_angstrom": [[10.88, 0.0, 0.0], [0.0, 10.88, 0.0], [0.0, 0.0, 42.992]], "sites_fractional": [["Si", 0.9856, 0.9843, 0.3142], ["Si", 0.2746, 0.2697, 0.3153], ["Si", 0.9682, 0.4791, 0.3213], ["Si", 0.2752, 0.7732, 0.3139], ["Si", 0.4794, 0.991, 0.314], ["Si", 0.7523, 0.2667, 0.3322], ["Si", 0.4794, 0.4866, 0.3153], ["Si", 0.775, 0.7701, 0.3152], ["Si", 0.116, 0.3746, 0.2881], ["Si", 0.3745, 0.1292, 0.2822], ["Si", 0.1258, 0.8741, 0.2832], ["Si", 0.3746, 0.6251, 0.2834], ["Si", 0.6296, 0.368, 0.2877], ["Si", 0.8677, 0.1351, 0.2873], ["Si", 0.6276, 0.8783, 0.2852], ["Si", 0.8754, 0.6196, 0.2855], ["Si", 0.9983, 0.2481, 0.2542], ["Si", 0.2484, 0.0014, 0.2521], ["Si", 0.9999, 0.7459, 0.253], ["Si", 0.2435, 0.4984, 0.254], ["Si", 0.5054, 0.2536, 0.2529], ["Si", 0.7531, 0.0053, 0.2538], ["Si", 0.5031, 0.7508, 0.2531], ["Si", 0.7467, 0.4965, 0.2541], ["Si", 0.125, 0.125, 0.2214], ["Si", 0.375, 0.375, 0.2214], ["Si", 0.125, 0.625, 0.2214], ["Si", 0.375, 0.875, 0.2214], ["Si", 0.625, 0.125, 0.2214], ["Si", 0.875, 0.375, 0.2214], ["Si", 0.625, 0.625, 0.2214], ["Si", 0.875, 0.875, 0.2214], ["Si", 0.0, 0.0, 0.1898], ["Si", 0.25, 0.25, 0.1898], ["Si", 0.0, 0.5, 0.1898], ["Si", 0.25, 0.75, 0.1898], ["Si", 0.5, 0.0, 0.1898], ["Si", 0.75, 0.25, 0.1898], ["Si", 0.5, 0.5, 0.1898], ["Si", 0.75, 0.75, 0.1898], ["Si", 0.125, 0.375, 0.1582], ["Si", 0.375, 0.125, 0.1582], ["Si", 0.125, 0.875, 0.1582], ["Si", 0.375, 0.625, 0.1582], ["Si", 0.625, 0.375, 0.1582], ["Si", 0.875, 0.125, 0.1582], ["Si", 0.625, 0.875, 0.1582], ["Si", 0.875, 0.625, 0.1582], ["Si", 0.0, 0.25, 0.1265], ["Si", 0.25, 0.0, 0.1265], ["Si", 0.0, 0.75, 0.1265], ["Si", 0.25, 0.5, 0.1265], ["Si", 0.5, 0.25, 0.1265], ["Si", 0.75, 0.0, 0.1265], ["Si", 0.5, 0.75, 0.1265], ["Si", 0.75, 0.5, 0.1265], ["Si", 0.125, 0.125, 0.0949], ["Si", 0.375, 0.375, 0.0949], ["Si", 0.125, 0.625, 0.0949], ["Si", 0.375, 0.875, 0.0949], ["Si", 0.625, 0.125, 0.0949], ["Si", 0.875, 0.375, 0.0949], ["Si", 0.625, 0.625, 0.0949], ["Si", 0.875, 0.875, 0.0949], ["Si", 0.0005, 0.001, 0.0637], ["Si", 0.2562, 0.2449, 0.0639], ["Si", 0.0005, 0.4995, 0.0629], ["Si", 0.2532, 0.7487, 0.0631], ["Si", 0.5038, 0.9968, 0.0626], ["Si", 0.7525, 0.2488, 0.0625], ["Si", 0.5031, 0.499, 0.0635], ["Si", 0.756, 0.745, 0.0637], ["Si", 0.1307, 0.3723, 0.0338], ["Si", 0.3836, 0.124, 0.0307], ["Si", 0.1303, 0.8792, 0.0328], ["Si", 0.3829, 0.6273, 0.0313], ["Si", 0.6312, 0.3787, 0.0314], ["Si", 0.8799, 0.1252, 0.0306], ["Si", 0.6366, 0.8731, 0.0324], ["Si", 0.8769, 0.6209, 0.03], ["Si", 0.03, 0.2327, 0.0014], ["Si", 0.2361, 0.021, 0.0003], ["Si", 0.9885, 0.7711, 0.0024], ["Si", 0.2739, 0.4752, 0.0029], ["Si", 0.4914, 0.2715, 0.0004], ["Si", 0.7771, 0.977, 0.9998], ["Si", 0.5366, 0.7319, 0.0005], ["Si", 0.7336, 0.5151, 0.9968], ["La", 0.9027, 0.8631, 0.927], ["O", 0.343, 0.679, 0.8394], ["O", 0.7208, 0.3436, 0.7468], ["Ba", 0.098, 0.3446, 0.697], ["Ba", 0.9258, 0.4694, 0.7714], ["Ba", 0.4237, 0.0869, 0.5228], ["O", 0.1138, 0.5311, 0.7359], ["O", 0.246, 0.0256, 0.4846], ["Ba", 0.3676, 0.8717, 0.4536], ["O", 0.4198, 0.3968, 0.414], ["O", 0.2663, 0.1786, 0.686], ["O", 0.0026, 0.265, 0.7479], ["Ba", 0.4034, 0.046, 0.6339], ["Ba", 0.5772, 0.1852, 0.7804], ["O", 0.2363, 0.8028, 0.7462], ["O", 0.2494, 0.0489, 0.8928], ["O", 0.8574, 0.3823, 0.3338], ["Ba", 0.5145, 0.4655, 0.4629], ["La", 0.7312, 0.0163, 0.8562], ["O", 0.2781, 0.9696, 0.9667], ["O", 0.4022, 0.5402, 0.696], ["La", 0.2728, 0.7448, 0.9609], ["O", 0.7331, 0.0171, 0.9656], ["O", 0.2286, 0.5259, 0.9693], ["Ba", 0.4516, 0.2983, 0.705], ["O", 0.4855, 0.2579, 0.4834], ["O", 0.9805, 0.0415, 0.9105], ["Ba", 0.4251, 0.1846, 0.8654], ["Ba", 0.0255, 0.2275, 0.3711], ["Ba", 0.0708, 0.0246, 0.6632], ["O", 0.016, 0.7138, 0.9017], ["O", 0.0498, 0.0059, 0.3479], ["O", 0.0469, 0.7309, 0.9693], ["Ba", 0.6329, 0.5468, 0.729], ["O", 0.6459, 0.3172, 0.3572], ["O", 0.3775, 0.8821, 0.3225], ["Ba", 0.5408, 0.7496, 0.8701], ["Ba", 0.3558, 0.6152, 0.3915], ["Ba", 0.8941, 0.7021, 0.8473], ["O", 0.1354, 0.1291, 0.991], ["O", 0.5446, 0.2356, 0.9668], ["O", 0.1222, 0.1209, 0.4153], ["Ba", 0.0045, 0.7605, 0.7264], ["Ba", 0.6983, 0.7857, 0.462], ["Ba", 0.2671, 0.9824, 0.3759], ["O", 0.7558, 0.8451, 0.8901], ["O", 0.8289, 0.8868, 0.8176], ["O", 0.0442, 0.9954, 0.7244], ["O", 0.2515, 0.2115, 0.3498], ["La", 0.6788, 0.8063, 0.7863], ["O", 0.9492, 0.0052, 0.612], ["O", 0.1314, 0.9488, 0.827], ["O", 0.2389, 0.9011, 0.6227], ["Ba", 0.5107, 0.0208, 0.9424], ["Ba", 0.7091, 0.5296, 0.3754], ["O", 0.4826, 0.7978, 0.9701], ["O", 0.4409, 0.1002, 0.4145], ["Ba", 0.7676, 0.1383, 0.6364], ["O", 0.5633, 0.9456, 0.4818], ["O", 0.1774, 0.8178, 0.4153], ["O", 0.0206, 0.3216, 0.8999], ["O", 0.2294, 0.7335, 0.348], ["Ba", 0.0042, 0.5091, 0.9423], ["Ba", 0.1598, 0.4536, 0.8631], ["O", 0.5109, 0.5506, 0.3484], ["Ba", 0.4913, 0.5138, 0.8122], ["Ba", 0.2778, 0.2185, 0.451], ["Ba", 0.788, 0.2237, 0.9385], ["Ba", 0.2209, 0.2726, 0.7779], ["O", 0.3644, 0.0939, 0.7623], ["O", 0.995, 0.286, 0.9679], ["O", 0.5131, 0.0519, 0.3473], ["O", 0.3781, 0.3766, 0.3256], ["O", 0.0126, 0.5329, 0.3544], ["O", 0.7437, 0.7306, 0.3508], ["Ba", 0.2089, 0.8123, 0.8768], ["Ba", 0.7136, 0.9611, 0.3738], ["O", 0.7311, 0.0092, 0.7544], ["La", 0.0815, 0.1102, 0.8571], ["O", 0.8084, 0.1562, 0.3537], ["O", 0.0311, 0.779, 0.6685], ["O", 0.7034, 0.9252, 0.6488], ["Ba", 0.8692, 0.8045, 0.6278], ["O", 0.6359, 0.1306, 0.8973], ["O", 0.3444, 0.6821, 0.9173], ["O", 0.628, 0.6205, 0.9885], ["O", 0.553, 0.9408, 0.8307], ["O", 0.5185, 0.6803, 0.4335], ["O", 0.5855, 0.3014, 0.8309], ["O", 0.6351, 0.1572, 0.689], ["O", 0.3404, 0.0897, 0.5767], ["Ba", 0.1473, 0.9794, 0.5766], ["O", 0.8797, 0.8778, 0.3238], ["O", 0.8848, 0.1511, 0.8353], ["O", 0.9702, 0.4862, 0.8296], ["O", 0.3043, 0.3165, 0.9093], ["O", 0.6721, 0.6485, 0.8305], ["Ba", 0.6092, 0.9287, 0.7008], ["La", 0.4563, 0.252, 0.376], ["Ba", 0.021, 0.7565, 0.3713], ["Ba", 0.6278, 0.122, 0.4515], ["Ba", 0.0418, 0.9617, 0.4477], ["La", 0.2619, 0.998, 0.7228], ["O", 0.2153, 0.2575, 0.8358], ["Ba", 0.4353, 0.4558, 0.9346], ["La", 0.1516, 0.1827, 0.928], ["O", 0.7989, 0.9356, 0.4292], ["O", 0.7946, 0.6812, 0.7523], ["La", 0.8218, 0.1806, 0.7225], ["O", 0.3801, 0.3733, 0.9925], ["O", 0.5083, 0.687, 0.7667], ["O", 0.9213, 0.2133, 0.675], ["Ba", 0.8012, 0.3537, 0.8519], ["Ba", 0.2646, 0.7319, 0.6605], ["O", 0.7815, 0.4599, 0.9645], ["Ba", 0.9583, 0.0223, 0.7837], ["Ba", 0.3359, 0.8697, 0.7997], ["O", 0.8829, 0.872, 0.991], ["O", 0.3831, 0.906, 0.684], ["La", 0.3159, 0.5996, 0.7414], ["O", 0.4031, 0.4043, 0.7608]]}, "structure_after_r2scan": {"lattice_angstrom": [[10.88, 0.0, 0.0], [0.0, 10.88, 0.0], [0.0, 0.0, 42.992]], "sites_fractional": [["Si", 0.9893, 0.9776, 0.3148], ["Si", 0.2718, 0.2694, 0.3149], ["Si", 0.9726, 0.4853, 0.3212], ["Si", 0.2747, 0.7737, 0.3144], ["Si", 0.4772, 0.992, 0.3144], ["Si", 0.738, 0.2977, 0.332], ["Si", 0.4747, 0.4885, 0.3156], ["Si", 0.7725, 0.7687, 0.3161], ["Si", 0.1149, 0.3759, 0.288], ["Si", 0.3729, 0.1289, 0.2823], ["Si", 0.1286, 0.8733, 0.283], ["Si", 0.3724, 0.6261, 0.2834], ["Si", 0.6271, 0.3738, 0.2876], ["Si", 0.8833, 0.1175, 0.2842], ["Si", 0.6249, 0.8766, 0.2862], ["Si", 0.8769, 0.6238, 0.2859], ["Si", 0.0002, 0.2514, 0.2537], ["Si", 0.2489, 0.0017, 0.2519], ["Si", 0.0002, 0.7476, 0.2529], ["Si", 0.2433, 0.4983, 0.2538], ["Si", 0.5047, 0.2528, 0.2532], ["Si", 0.7484, 0.0008, 0.2536], ["Si", 0.5023, 0.7508, 0.2532], ["Si", 0.7495, 0.4985, 0.2543], ["Si", 0.125, 0.125, 0.2214], ["Si", 0.375, 0.375, 0.2214], ["Si", 0.125, 0.625, 0.2214], ["Si", 0.375, 0.875, 0.2214], ["Si", 0.625, 0.125, 0.2214], ["Si", 0.875, 0.375, 0.2214], ["Si", 0.625, 0.625, 0.2214], ["Si", 0.875, 0.875, 0.2214], ["Si", 0.0, 0.0, 0.1898], ["Si", 0.25, 0.25, 0.1898], ["Si", 0.0, 0.5, 0.1898], ["Si", 0.25, 0.75, 0.1898], ["Si", 0.5, 0.0, 0.1898], ["Si", 0.75, 0.25, 0.1898], ["Si", 0.5, 0.5, 0.1898], ["Si", 0.75, 0.75, 0.1898], ["Si", 0.125, 0.375, 0.1582], ["Si", 0.375, 0.125, 0.1582], ["Si", 0.125, 0.875, 0.1582], ["Si", 0.375, 0.625, 0.1582], ["Si", 0.625, 0.375, 0.1582], ["Si", 0.875, 0.125, 0.1582], ["Si", 0.625, 0.875, 0.1582], ["Si", 0.875, 0.625, 0.1582], ["Si", 0.0, 0.25, 0.1265], ["Si", 0.25, 0.0, 0.1265], ["Si", 0.0, 0.75, 0.1265], ["Si", 0.25, 0.5, 0.1265], ["Si", 0.5, 0.25, 0.1265], ["Si", 0.75, 0.0, 0.1265], ["Si", 0.5, 0.75, 0.1265], ["Si", 0.75, 0.5, 0.1265], ["Si", 0.125, 0.125, 0.0949], ["Si", 0.375, 0.375, 0.0949], ["Si", 0.125, 0.625, 0.0949], ["Si", 0.375, 0.875, 0.0949], ["Si", 0.625, 0.125, 0.0949], ["Si", 0.875, 0.375, 0.0949], ["Si", 0.625, 0.625, 0.0949], ["Si", 0.875, 0.875, 0.0949], ["Si", 0.9994, 0.0013, 0.0634], ["Si", 0.2535, 0.2471, 0.0638], ["Si", 0.9986, 0.5011, 0.0629], ["Si", 0.2509, 0.7503, 0.0629], ["Si", 0.5012, 0.9989, 0.0627], ["Si", 0.7505, 0.2502, 0.0624], ["Si", 0.5025, 0.4989, 0.0635], ["Si", 0.7537, 0.7468, 0.0634], ["Si", 0.1263, 0.3734, 0.0334], ["Si", 0.3798, 0.1258, 0.0307], ["Si", 0.1273, 0.8786, 0.0318], ["Si", 0.3798, 0.6267, 0.0319], ["Si", 0.6284, 0.3779, 0.0307], ["Si", 0.8755, 0.125, 0.0307], ["Si", 0.6306, 0.8738, 0.0324], ["Si", 0.8737, 0.6216, 0.0298], ["Si", 0.0234, 0.2335, 0.0013], ["Si", 0.2324, 0.0245, 0.9999], ["Si", 0.9823, 0.7717, 0.0013], ["Si", 0.2705, 0.4777, 0.0031], ["Si", 0.486, 0.2723, 0.9996], ["Si", 0.7705, 0.9778, 0.9997], ["Si", 0.529, 0.7323, 0.0006], ["Si", 0.729, 0.5174, 0.9964], ["La", 0.8634, 0.8552, 0.9258], ["O", 0.2899, 0.672, 0.8386], ["O", 0.657, 0.3265, 0.741], ["Ba", 0.0419, 0.3212, 0.6951], ["Ba", 0.8687, 0.4475, 0.7693], ["Ba", 0.3978, 0.0879, 0.5246], ["O", 0.0623, 0.5028, 0.7354], ["O", 0.2307, 0.0262, 0.4812], ["Ba", 0.3538, 0.8761, 0.4534], ["O", 0.4048, 0.3949, 0.4144], ["O", 0.2123, 0.1566, 0.6822], ["O", 0.9396, 0.2408, 0.7457], ["Ba", 0.342, 0.0501, 0.6357], ["Ba", 0.523, 0.1695, 0.7786], ["O", 0.1842, 0.7815, 0.7446], ["O", 0.2164, 0.0407, 0.8905], ["O", 0.8506, 0.4024, 0.3333], ["Ba", 0.4969, 0.4688, 0.4655], ["La", 0.6899, 0.006, 0.8539], ["O", 0.2749, 0.9772, 0.966], ["O", 0.3527, 0.5249, 0.6928], ["La", 0.2619, 0.751, 0.9594], ["O", 0.7232, 0.0168, 0.9656], ["O", 0.224, 0.5302, 0.9698], ["Ba", 0.4012, 0.2811, 0.703], ["O", 0.4665, 0.2608, 0.4834], ["O", 0.95, 0.0275, 0.9085], ["Ba", 0.3855, 0.1745, 0.8622], ["Ba", 0.0197, 0.2406, 0.3695], ["Ba", 0.0116, 0.9988, 0.6611], ["O", 0.9664, 0.7002, 0.9], ["O", 0.0388, 0.0127, 0.349], ["O", 0.0363, 0.7301, 0.968], ["Ba", 0.5766, 0.536, 0.7262], ["O", 0.6571, 0.3167, 0.3638], ["O", 0.3762, 0.8829, 0.3233], ["Ba", 0.4865, 0.7489, 0.8688], ["Ba", 0.3382, 0.6088, 0.3919], ["Ba", 0.8375, 0.6836, 0.8469], ["O", 0.1289, 0.1301, 0.9911], ["O", 0.5345, 0.2347, 0.9657], ["O", 0.1099, 0.1302, 0.4131], ["Ba", 0.9552, 0.7352, 0.7226], ["Ba", 0.6906, 0.7885, 0.4578], ["Ba", 0.2561, 0.986, 0.3762], ["O", 0.704, 0.8468, 0.8918], ["O", 0.7815, 0.8698, 0.8161], ["O", 0.9987, 0.9681, 0.721], ["O", 0.2454, 0.2143, 0.3496], ["La", 0.6302, 0.7908, 0.7843], ["O", 0.9025, 0.977, 0.6064], ["O", 0.087, 0.9455, 0.8253], ["O", 0.1858, 0.8988, 0.6211], ["Ba", 0.5061, 0.0206, 0.9396], ["Ba", 0.6793, 0.5498, 0.3842], ["O", 0.4728, 0.7967, 0.9703], ["O", 0.4273, 0.1027, 0.4148], ["Ba", 0.7186, 0.102, 0.6336], ["O", 0.5512, 0.9393, 0.4799], ["O", 0.164, 0.824, 0.4146], ["O", 0.9906, 0.3062, 0.899], ["O", 0.2239, 0.7363, 0.3482], ["Ba", 0.9952, 0.5072, 0.9408], ["Ba", 0.1132, 0.4458, 0.8596], ["O", 0.5008, 0.5489, 0.3492], ["Ba", 0.4358, 0.5055, 0.81], ["Ba", 0.2635, 0.2263, 0.4507], ["Ba", 0.7811, 0.2229, 0.9353], ["Ba", 0.1677, 0.2578, 0.775], ["O", 0.3107, 0.078, 0.7593], ["O", 0.9833, 0.2845, 0.968], ["O", 0.5123, 0.0556, 0.3474], ["O", 0.3782, 0.3737, 0.3245], ["O", 0.0337, 0.5243, 0.3539], ["O", 0.7421, 0.7338, 0.3521], ["Ba", 0.1583, 0.8079, 0.8751], ["Ba", 0.7216, 0.9799, 0.37], ["O", 0.6762, 0.9985, 0.7524], ["La", 0.0367, 0.1072, 0.8549], ["O", 0.8044, 0.1648, 0.3341], ["O", 0.0039, 0.7423, 0.665], ["O", 0.7102, 0.8924, 0.6562], ["Ba", 0.8419, 0.7698, 0.6256], ["O", 0.616, 0.1437, 0.8943], ["O", 0.3176, 0.6847, 0.9153], ["O", 0.6239, 0.6238, 0.9889], ["O", 0.504, 0.9448, 0.8302], ["O", 0.5312, 0.6642, 0.4267], ["O", 0.5394, 0.2982, 0.8276], ["O", 0.5744, 0.1314, 0.6832], ["O", 0.3014, 0.0865, 0.5744], ["Ba", 0.1024, 0.9731, 0.5746], ["O", 0.8801, 0.8755, 0.3236], ["O", 0.8419, 0.141, 0.8326], ["O", 0.9186, 0.4729, 0.8279], ["O", 0.2764, 0.3093, 0.9084], ["O", 0.6152, 0.6403, 0.8294], ["Ba", 0.5658, 0.9047, 0.7004], ["La", 0.4501, 0.2531, 0.3774], ["Ba", 0.0139, 0.7468, 0.3727], ["Ba", 0.6139, 0.125, 0.4532], ["Ba", 0.0262, 0.9724, 0.4462], ["La", 0.2139, 0.9737, 0.7199], ["O", 0.1762, 0.252, 0.8335], ["Ba", 0.411, 0.448, 0.9322], ["La", 0.1298, 0.1712, 0.9262], ["O", 0.785, 0.9509, 0.4259], ["O", 0.7424, 0.665, 0.7505], ["La", 0.7599, 0.1648, 0.7185], ["O", 0.376, 0.3758, 0.9924], ["O", 0.4552, 0.675, 0.7649], ["O", 0.8652, 0.1957, 0.6712], ["Ba", 0.7472, 0.3385, 0.8506], ["Ba", 0.2311, 0.7135, 0.6552], ["O", 0.776, 0.4645, 0.9639], ["Ba", 0.9105, 0.0064, 0.7802], ["Ba", 0.2852, 0.8563, 0.7971], ["O", 0.8755, 0.8724, 0.9909], ["O", 0.3411, 0.8876, 0.6811], ["La", 0.2622, 0.5808, 0.7383], ["O", 0.3497, 0.3904, 0.7582]]}, "definitions": "The barrier for holes is the channel's valence edge less the insulator's, and that for electrons is the insulator's conduction edge less the channel's. By our own rule, the glass's valence edge passes over one filled level for every 20 anions, which in oxides usually puts it 0.2 to 0.7 eV under the highest, and with nitrogen can put it further. Its conduction edge passes over up to as many empty levels that are spread over fewer than ten atoms.", "run_times": ["r²SCAN and HSE06 on the channel's crystal in our DFT code (8 atoms): 26 s on 16 vCPUs (Intel Xeon).", "melt, quench and vibrations of the glass with PET-MAD, 6 runs (84 atoms): 1,101 to 1,841 s each on 4 vCPUs (AMD EPYC).", "r²SCAN relaxation of the glass in our DFT code, 6 runs (84 atoms): 346 to 811 s each on 16 vCPUs (AMD EPYC, Intel Xeon).", "levels of the glass in our DFT code, once with HSE06 and twice with dielectric-dependent PBE0, 6 runs (84 atoms): 245 to 793 s each on 16 vCPUs (AMD EPYC, Intel Xeon).", "melt and quench of the insulator on the channel with PET-MAD, 10 runs (209 atoms): 511 to 1,173 s each on 16 vCPUs (AMD EPYC, Intel Xeon).", "r²SCAN relaxation of the stack in our DFT code, 10 runs (209 atoms): 166 to 552 s each on 16 vCPUs (AMD EPYC, Intel Xeon)."]}